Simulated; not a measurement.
{"formula": "SrPdGe", "space_group": "I4_1md", "property": "Bader charges", "method": {"name": "r²SCAN, with Bader's analysis of the density", "program": "our DFT code", "known_error": "In our tests on over 100 crystals, our DFT code's and VASP's mean charges of an element differed by 0.01 e in the median, and by about 0.3 e at most, in perchlorates, where our DFT code's match a calculation with all the electrons."}, "notes": ["A Bader charge is not an oxidation state: in a salt it's usually smaller, and in an alloy it also counts how the atoms share the space.", "Our own script averages the atoms' charges, and gives any maximum of the density on a bond between two like atoms of a non-metal or metalloid to those atoms.", "Electrons between the atoms, as in an electride, count as an atom's unless the density has a maximum there."], "values": {"mean_charges_e": {"Sr": 1.41, "Pd": -0.92, "Ge": -0.49}, "mean_basin_volumes_Å3": {"Sr": 19.4, "Pd": 27.0, "Ge": 25.7}}, "structure": {"cell": {"a": 4.504, "c": 14.232}, "sites": [["Sr", "4a", 0, 0, 0], ["Pd", "4a", 0, 0, 0.4104], ["Ge", "4a", 0, 0, 0.5828]], "relaxed_in": "r²SCAN", "starting_structure": "a calculated one from the Alexandria database"}, "ground_state": {"method": "r²SCAN", "program": "our DFT code", "energy_above_hull_meV_per_atom": 34, "magnetic_order": "none"}, "notes_on_the_results": {"notes": ["The remaining notes are on the crystal's structure and ground state.", "The crystal lies 34 meV per atom above another structure of this formula, one from Alexandria in space group P2_1/c."]}, "run_times": {"this_property": ["Our DFT code, r²SCAN single point with Bader charges (6 atoms, 800 k-points): 13 s on 4 vCPUs (AMD EPYC)."]}}